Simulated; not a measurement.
{"formula": "ThAgSn", "space_group": "P6_3/mmc", "property": "plasma frequency and Fermi velocity", "method": {"name": "r²SCAN", "program": "The DFT code and BoltzTraP2 26.3.1", "known_error": "In our tests on 28 metals, its plasma frequencies missed the measured ones by 13% in the median and were mostly too high, most of all in the magnets Fe and FeSn, at 1.7 and 2.6 times the measured."}, "notes": ["BoltzTraP2 interpolated the bands from 1820 irreducible k-points. The sums over the Fermi surface are at 300 K, without spin–orbit coupling. The plasma frequency is Drude's, unscreened. All electrons are taken to have one mean free path λ, which isn't calculated. Correlations that make electrons heavier are left out."], "structure": {"cell": {"a": 4.787, "c": 7.684}, "sites": [["Th", "2a", 0, 0, 0], ["Ag", "2c", "1/3", "2/3", 0.25], ["Sn", "2d", "1/3", "2/3", 0.75]], "relaxed_in": "r²SCAN", "starting_structure": "a calculated one from the Open Quantum Materials Database"}, "values": {"plasma_frequency_eV": 2.84, "rms_fermi_velocity_1e5_m_per_s": 3.86, "resistivity_times_mean_free_path_1e-16_ohm_m2": 24.4, "lowest_plasma_frequency_eV": 2.16, "highest_plasma_frequency_eV": 3.86, "resistivity_times_mean_free_path_along_best_axis_1e-16_ohm_m2": 13.0, "resistivity_times_mean_free_path_along_worst_axis_1e-16_ohm_m2": 43.0}, "ground_state": {"method": "r²SCAN", "program": "dft", "energy_above_hull_meV_per_atom": 0, "magnetic_order": "none"}, "notes_on_the_results": {"notes": ["The plasma frequency is 2.16 eV in the ab plane and 3.86 along c, with a root mean square of 2.84. On their own k-mesh, these sums have 0.53 states per eV and atom at the Fermi level.", "The resistivity times λ is 43.0 × 10⁻¹⁶ Ω m² in the ab plane and 13.0 along c, with a harmonic mean of 24.4."]}, "run_times": {"this_property": ["r²SCAN single point with band energies, 2 runs (6 atoms, 320 k-points): 19 s (bands at 56 k-points) and 22 s (bands at 120 k-points) on 4 vCPUs (Intel Xeon).", "r²SCAN single point with band energies, 7 runs (6 atoms, 320 k-points): from 9 s (bands at 320 k-points) to 28 s (bands at 1,820 k-points) on 16 vCPUs (Intel Xeon), summing to 1.7 min.", "BoltzTraP2, band interpolation and Boltzmann transport, 5 runs (6 atoms, 6 bands): from 4 s (120 irreducible k-points) to 33 s (1,820 irreducible k-points) on 4 vCPUs (AMD EPYC), summing to 53 s.", "Together these used 33 vCPU-minutes."]}}